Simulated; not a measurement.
{"series": "Ti adatoms on faces of Pt", "what_changes": "the face", "about": "These values are gathered from the members' own records, and the series may have further members that aren't given here. A pair of members is compared in the methods that have both. The methods disagree on it if two put it in opposite orders, each by more than any stated margin, and it's otherwise too close to tell if one is within that margin. Signs are counted likewise. A percentage is null where the mean size is within the margin. Agreement between methods doesn't show that they're right.", "quantities": [{"quantity": "barrier for hopping, in the easiest direction, in eV", "methods_and_checks": ["Plane-wave PAW in the DFT code. Sites and paths were searched on a learned potential that was corrected to each member's first method, and were converged in every semilocal one, while any hybrid's values are single points. A barrier for hopping is the highest saddle on the lowest route that was found from the adatom's lowest site to a copy of it, less that site's energy. On flat faces, mostly of metals, r²SCAN+rVV10's barriers have a median error of 26% against 87 measurements, which misses our mark of 20%."], "members": [{"member": "Pt(100)", "note": "Its own record lists a doubt, and the adatom is only metastable on the surface.", "r²SCAN+rVV10": 1.442, "PBEsol": 1.373, "RPBE": 1.314}, {"member": "Pt(111)", "note": "Its own record lists a doubt.", "r²SCAN+rVV10": 0.244, "PBEsol": 0.263, "RPBE": 0.229}], "agreement": {"margin": 0.02, "all methods": {"on_each_member's_sign": {"agree": 2, "disagree": 0}, "on_each_pair's_order": {"agree": 1, "disagree": 0}}, "PBEsol against r²SCAN+rVV10": {"on_each_member's_sign": {"agree": 2, "disagree": 0}, "on_each_pair's_order": {"agree": 1, "disagree": 0}, "mean_difference": -0.025, "mean_absolute_difference_as_percent_of_the_mean_size": 5.2, "mean_absolute_difference_in_changes_between_members_as_percent_of_their_mean_size": 7.3}, "RPBE against r²SCAN+rVV10": {"on_each_member's_sign": {"agree": 2, "disagree": 0}, "on_each_pair's_order": {"agree": 1, "disagree": 0}, "mean_difference": -0.0715, "mean_absolute_difference_as_percent_of_the_mean_size": 8.5, "mean_absolute_difference_in_changes_between_members_as_percent_of_their_mean_size": 9.4}}}, {"quantity": "adsorption energy, in eV", "methods_and_checks": ["Plane-wave PAW in the DFT code. Sites and paths were searched on a learned potential that was corrected to each member's first method, and were converged in every semilocal one, while any hybrid's values are single points. An adsorption energy is from the clean slab and the free atom, and is negative where the atom binds. Against 26 measured adsorption energies of metal atoms, nearly all on metals, r²SCAN+rVV10's median error is 26% (0.53 eV; always guessing the measured median gives 15%), and it binds too strongly in 21. That misses our mark of 10%."], "members": [{"member": "Pt(100)", "note": "Its own record lists a doubt, and the adatom is only metastable on the surface.", "r²SCAN+rVV10": -7.767, "PBEsol": -8.446, "RPBE": -7.252}, {"member": "Pt(111)", "note": "Its own record lists a doubt.", "r²SCAN+rVV10": -6.652, "PBEsol": -7.357, "RPBE": -6.32}], "agreement": {"margin": 0.02, "all methods": {"on_each_member's_sign": {"agree": 2, "disagree": 0}, "on_each_pair's_order": {"agree": 1, "disagree": 0}}, "PBEsol against r²SCAN+rVV10": {"on_each_member's_sign": {"agree": 2, "disagree": 0}, "on_each_pair's_order": {"agree": 1, "disagree": 0}, "mean_difference": -0.692, "mean_absolute_difference_as_percent_of_the_mean_size": 9.6, "mean_absolute_difference_in_changes_between_members_as_percent_of_their_mean_size": 2.3}, "RPBE against r²SCAN+rVV10": {"on_each_member's_sign": {"agree": 2, "disagree": 0}, "on_each_pair's_order": {"agree": 1, "disagree": 0}, "mean_difference": 0.424, "mean_absolute_difference_as_percent_of_the_mean_size": 5.9, "mean_absolute_difference_in_changes_between_members_as_percent_of_their_mean_size": 16.4}}}]}